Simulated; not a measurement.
{"formula": "FePdPt2O6", "space_group": "Cmmm", "property": "Bader charges", "method": {"name": "r²SCAN+U (U = 2.5 eV on Fe), with Bader's analysis of the density", "program": "our DFT code", "known_error": "In our tests on over 100 crystals, our DFT code's and VASP's mean charges of an element differed by 0.01 e in the median, and by about 0.3 e at most, in perchlorates, where our DFT code's match a calculation with all the electrons."}, "notes": ["Sites are numbered by element in the order of the structure's list, and are given only where an element's atoms differ by 0.05 e or more.", "A Bader charge is not an oxidation state: in a salt it's usually smaller, and in an alloy it also counts how the atoms share the space.", "Our own script averages the atoms' charges, and gives any maximum of the density on a bond between two like atoms of a non-metal or metalloid to those atoms.", "The values leave out spin–orbit coupling.", "The remaining notes are on the crystal's structure and ground state.", "In our tests on oxides, the gap in r²SCAN with a U missed measured ones by 0.5 eV on average, and was about as often too wide as too narrow.", "r²SCAN+U can choose the wrong magnetic order, or give one to a crystal that really has none."], "structure": {"cell": {"a": 7.1, "b": 10.017, "c": 3.155}, "sites": [["Fe", "2a", 0, 0, 0], ["Pd", "2b", 0.5, 0, 0], ["Pt", "4f", 0.25, 0.25, 0.5], ["O", "4j", 0, 0.151, 0.5], ["O", "8p", 0.2113, 0.372, 0]], "relaxed_in": "r²SCAN+U (U = 2.5 eV on Fe)", "starting_structure": "a calculated one from the Open Quantum Materials Database"}, "values": {"mean_charges_e": {"Fe": 1.51, "Pd": 0.95, "Pt": 1.6, "O": -0.95}, "charges_of_unlike_sites_e": {"O1": -1.02, "O2": -0.91}, "mean_basin_volumes_Å3": {"Fe": 10.0, "Pd": 15.4, "Pt": 13.0, "O": 10.1}}, "ground_state": {"method": "r²SCAN+U", "program": "our DFT code", "energy_above_hull_meV_per_atom": 8, "magnetic_order": "antiferromagnetic"}, "run_times": {"this_property": ["Our DFT code, r²SCAN+U single point with Bader charges (20 atoms, 180 k-points, spin-polarised): 26 s on 16 vCPUs (AMD EPYC)."]}}